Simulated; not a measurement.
{"formula": "YScI4", "space_group": "P2/m", "property": "band gap", "method": {"name": "HSE06, without phonons or spin–orbit coupling", "program": "dft", "known_error": "In our tests HSE06 left no gap in two magnets that are measured to have one of about 1 eV or more."}, "notes": ["The calculation keeps the crystal's symmetry, so it could miss a gap that needs orbitals or charges to order, or atoms to pair.", "The remaining notes are on the crystal's structure and ground state.", "Without a U, r²SCAN+rVV10 can turn an insulating oxide or halide with moments into a metal.", "r²SCAN+rVV10 can give a metal moments that are too large, or that the real one lacks, and can choose the wrong order."], "values": {"band_gap_eV": 0.0, "sizes_of_the_largest_moments_within_atomic_spheres_μB": {"Sc": 0.66}}, "structure": {"cell": {"a": 7.091, "b": 4.108, "c": 7.165, "beta": 89.8}, "sites": [["Y", "1a", 0, 0, 0], ["Sc", "1e", 0.5, 0.5, 0], ["I", "2m", 0.3419, 0, 0.2552], ["I", "2n", 0.1748, 0.5, 0.7351]], "relaxed_in": "r²SCAN+rVV10", "starting_structure": "a calculated one from the Alexandria database"}, "ground_state": {"method": "r²SCAN+rVV10", "program": "dft", "energy_above_hull_meV_per_atom": 57, "band_gap_eV": 0.0, "band_gap_with_spin_orbit_eV": 0.0, "magnetic_order": "antiferromagnetic"}, "run_times": {"this_property": ["HSE06 single point with band energies (12 atoms, 45 k-points, bands at 13 k-points, spin-polarised): 2.8 min on 32 vCPUs (Intel Xeon)."]}}